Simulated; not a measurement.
{"formula": "SrSnIrO6", "space_group": "P-31c", "property": "magnetocrystalline anisotropy and orbital moments", "method": {"name": "r²SCAN with spin–orbit coupling, in the projected form, by second variation", "program": "dft", "known_error": "Our tests hardly cover such a crystal, and so don't give its error. r²SCAN has no unique form for spins that can tilt. On 60 random magnets with small cells, in the DFT code but with older PAW data and coarser k-meshes, the spin–orbit part in its multicollinear form, which we trust less, differed from the projected form's by a median of 21%, and had the other sign for 6. In the projected form, second variation came within 10% of self-consistent runs for 56 of the 58 of those that had both."}, "notes": ["These values belong to the calculated collinear order, which may well not be the real one, and another order would have others.", "With so heavy an element, second variation can be a third off a self-consistent result.", "With 4d and 5d ions we have set three insulators against measurements, whose sizes are uncertain by a factor of two or three. For SrRu₂O₆ and NaOsO₃ r²SCAN gave the measured easy axis, but a smaller size, by up to about five times, or fifteen with canting left out. For (NH₄)₂ReF₆, with rubidium standing in for its ammonium, it gave about twice the size that a powder's susceptibility suggests, and the other sign.", "The anisotropy is for 0 K, and includes the dipolar energy. We haven't tested the orbital moments against measurements.", "The remaining notes are on the crystal's structure and ground state.", "The magnetic orders were compared without spin–orbit coupling, which is strong on Ir, and can change which is lowest.", "r²SCAN can choose the wrong magnetic order, or give one to a crystal that really has none."], "caution": "The crystal's structure or ground state is in some doubt; see the notes after the results.", "structure": {"cell": {"a": 5.324, "c": 10.636}, "sites": [["Sr", "2b", 0, 0, 0], ["Sn", "2c", "1/3", "2/3", 0.25], ["Ir", "2d", "2/3", "1/3", 0.25], ["O", "12i", 0.0195, 0.3833, 0.6477]], "relaxed_in": "r²SCAN", "starting_structure": "a calculated one from the Alexandria database"}, "values": {"anisotropy_constant_MJ_per_m3": 9.89, "anisotropy_energy_meV_per_magnetic_atom": 8.1, "easy_axis": "[104]", "hard_axis": "[120]", "direction_is_clear_of_the_known_error": null, "orbital_moments_μB": {"spins along [104]": {"Ir": -0.03, "O": 0.013}, "spins along [1 0 −0.07]": {"Ir": -0.008, "O": 0.011}}}, "ground_state": {"method": "r²SCAN", "program": "dft", "energy_above_hull_meV_per_atom": 29, "magnetic_order": "antiferromagnetic", "kind_of_order_is_decided_in_this_method": null}, "notes_on_the_results": {"notes": ["In the calculated order, spins are opposed in 2/3 of the Ir–Ir pairs at 5.32 Å and in 1/3 at 6.14 Å. The real crystal's pattern can be another.", "These values may be far off, even in sign, since it is an insulator whose Ir has a d orbital of the minority spin that is 51% full.", "Spin–orbit coupling is added to the collinear state by second variation. In r²SCAN the spin moments within atomic spheres are Ir ±1.13, O ±0.17 μB. Without spin–orbit coupling, and on a rough k-mesh, the gap is about 0.7 eV.", "The easiest direction comes out as [104]. Spins along [1 0 −0.07] cost 8.06 meV per magnetic atom more, and along [120], the hardest, 8.38. The barrier between the first two is K = 9.89 MJ/m³, to within about 0.05 from the k-points and their smearing. The order has less symmetry than the crystal, and this is for the domain whose spins are reversed by the shortest step along [110] and kept by that along a.", "In meV per magnetic atom, the energy along [1 0 −0.07] less that along [104] is made of +8.06 from spin–orbit coupling in second variation and +0.00 from the dipolar fields between the atoms (without a sample's shape). Half the change in each element's spin–orbit energy is Sr −0.08, Sn +0.33, Ir +7.95, O +0.23. That splits what two elements cause together equally between them, and would add up to the first part if second order were exact.", "Orbital moments are means over a site's atoms, projected on orthogonalised (Löwdin) atomic orbitals, in second variation, and positive where parallel to the atom's spin.", "The dipolar part is summed over the spin density of the run without spin–orbit coupling. It leaves out each atom's field on itself, taking an atom to be all the points that lie nearest to it.", "In its projected form, r²SCAN sees the spin density only along the direction that is being tested, so a tilt of the spins away from that direction has no exchange field.", "The finest k-mesh has 360 points, with a smearing of 0.05 eV. The directions are compared by their free energies at that smearing. The PAW data and the cutoff, of 627 eV, are the defaults of the DFT code.", "The remaining notes are on the crystal's structure and ground state.", "The magnetic order is undecided, since the states that were compared may fill their orbitals differently.", "Without a U, the gap in r²SCAN of a compound with moments on an open d shell can be several times too narrow.", "Whether the kind of magnetic order is decided isn't given."]}, "run_times": {"this_property": ["r²SCAN single point (36 atoms, 45 k-points, spin-polarised): 55 s on 8 vCPUs (Intel Xeon).", "NumPy and SciPy, dipolar sum over the spin density: 31 s on 8 vCPUs (Intel Xeon).", "r²SCAN single point with force-theorem magnetic anisotropy, continued from the converged state (36 atoms, 45 k-points, 360-point k-mesh for the non-self-consistent bands, spin-polarised): 16 min on 8 vCPUs (Intel Xeon).", "Together these used 2.4 vCPU-hours."]}}